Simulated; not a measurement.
{"material": "β-Al₀.₅In₀.₅GaO₃/β-Al₀.₇₅Ga₁.₂₅O₃ on β-Ga₂O₃(010)", "family": "junctions of β-Ga₂O₃'s alloys", "design": {"substrate": "beta-Ga2O3", "face": "010", "first": "beta-Al0.5In0.5GaO3", "second": "beta-Al0.75Ga1.25O3"}, "junction": "β-Al₀.₅In₀.₅GaO₃/β-Al₀.₇₅Ga₁.₂₅O₃ on β-Ga₂O₃(010)", "structure": "β-gallia", "substrate": "β-Ga₂O₃", "face": "(010)", "method": {"program": "dft", "version": "0.2.0 for most permittivities and relaxations of superlattices", "settings": "PAW at 520 eV. Each layer is relaxed in r²SCAN as a strained bulk crystal. Its band edges are those of a dielectric-dependent hybrid, which is PBE0 with its share of exact exchange set once to the inverse of the layer's electronic permittivity in r²SCAN. r²SCAN adds the shifts from a finer k-mesh and from spin–orbit coupling. The potentials at the atoms of an r²SCAN superlattice line up the two layers, whose middles are held while the interfaces relax, and the barriers are the mean of its two interfaces'."}, "check_against_measurements": {"summary": "The barrier for electrons was compared with 10 measured junctions of β-(Al,Ga)₂O₃ on β-Ga₂O₃ (Bhuiyan et al., 2020, 2021 and 2023; Wakabayashi et al., 2018), each a valence offset from photoemission plus measured gaps, with up to 52% Al, which was rounded to eighths. Its mean error was 0.07 eV in a value and 0.12 eV in a change between two junctions, but nine of the ten come from one laboratory and are uncertain by 0.15 to 0.2 eV, and four are on (100), which isn't offered here since its calculated value depends by up to 0.2 eV on where the alloy's cell is cut. The barrier for holes, on which the type of alignment rests, failed its check, and the face's effect, alloys with In or more Al, other substrates and the gaps are unchecked.", "properties": {"barrier for electrons": {"bar": "met", "least_change_taken_as_resolved": "0.2 eV"}}, "failed": {"barrier for holes": "an error in a change of 0.133 eV, against a bar of 0.06 and 0.125 for predicting no change"}}, "warnings": "An alloy is one small ordered cell, the interfaces are undoped, and the atoms don't vibrate. Whether a layer could be grown, or would relax its strain, separate or take another structure, is untested.", "definitions": "The barrier for electrons is the second layer's conduction edge less the first's, and that for holes is the first's valence edge less the second's. Of the four methods, the last is the result, and the only one that the check against measurements speaks of. The substrate only sets the lattice in the plane. Strain is positive under tension, against a lattice that in an alloy is interpolated linearly between calculated ones.", "barriers_from_the_first_layer_into_the_second_eV": {"r²SCAN": {"electrons": 0.795, "holes": 0.068}, "HSE06": {"electrons": 0.82, "holes": 0.117}, "dielectric-dependent hybrid": {"electrons": 0.879, "holes": 0.212}, "that hybrid with spin–orbit coupling": {"electrons": 0.878, "holes": 0.212}}, "calculated_alignment": "straddling (type I)", "layers": [{"material": "β-Al₀.₅In₀.₅GaO₃", "is_an_ordered_model_of_an_alloy": true, "strains_along_the_cell_vectors_in_the_plane_percent": [-0.99, -2.02], "principal_strains_in_the_plane_percent": [-2.65, -0.72], "strain_along_the_growth_percent": 1.16, "mean_bonds_A": {"In–O": 2.128, "Al–O": 1.963, "Ga–O in tetrahedra": 1.84}, "electronic_permittivity_r2scan": 3.62, "share_of_exact_exchange": 0.276, "orbitals_of_the_edges_r2scan": {"valence": {"O 2p": 0.985, "Ga 3d": 0.01}, "conduction": {"O 2s": 0.281, "O 2p": 0.092, "In 5s": 0.213, "In 5p": 0.013, "Al 3s": 0.073, "Ga 4s": 0.316, "Ga 4p": 0.01}}, "gap_eV": {"r²SCAN": 2.641, "HSE06": 3.714, "dielectric-dependent hybrid": 4.69, "that hybrid with spin–orbit coupling": 4.691}, "structure_before_relaxing_A": {"symbols": ["O", "O", "O", "O", "O", "O", "O", "O", "O", "O", "O", "O", "In", "In", "Al", "Al", "Ga", "Ga", "Ga", "Ga"], "cell": [[5.809, 0.0, 0.0], [-2.925066, 11.899769, 0.0], [0.0, 0.0, 3.131851]], "positions": [[0.156354, 1.963462, 0.0], [2.764431, 2.05866, 0.0], [0.04208, 5.902285, 0.0], [2.841854, 5.997484, 0.0], [0.119503, 9.841109, 0.0], [2.72758, 9.936307, 0.0], [4.304387, 0.047599, 1.565926], [1.582036, 3.891225, 1.565926], [4.190113, 3.986423, 1.565926], [-1.306179, 7.913346, 1.565926], [1.301898, 8.008545, 1.565926], [-1.420453, 11.85217, 1.565926], [2.990452, 4.045922, 0.0], [-0.106518, 7.853848, 0.0], [1.356015, 1.903963, 1.565926], [1.527919, 9.995806, 1.565926], [4.354899, 1.070979, 0.0], [-1.470965, 10.82879, 0.0], [-0.008432, 4.878905, 1.565926], [2.892366, 7.020864, 1.565926]]}, "structure_after_relaxing_A": {"symbols": ["O", "O", "O", "O", "O", "O", "O", "O", "O", "O", "O", "O", "In", "In", "Al", "Al", "Ga", "Ga", "Ga", "Ga"], "cell": [[5.809, 0.0, 0.0], [-2.925066, 11.899769, 0.0], [0.0, 0.0, 3.135835]], "positions": [[0.190585, 1.823605, 0.0], [2.680949, 1.862334, 0.0], [0.062675, 5.76862, 0.0], [2.821259, 6.131149, 0.0], [0.202985, 10.037435, 0.0], [2.693349, 10.076164, 0.0], [4.340293, 0.046621, 1.567917], [1.477548, 3.692052, 1.567917], [4.28986, 3.853941, 1.567917], [-1.405926, 8.045828, 1.567917], [1.406386, 8.207717, 1.567917], [-1.456359, 11.853148, 1.567917], [2.943227, 3.998786, 0.0], [-0.059293, 7.900984, 0.0], [1.302342, 1.763107, 1.567917], [1.581592, 10.136662, 1.567917], [4.345082, 1.014422, 0.0], [-1.461148, 10.885347, 0.0], [0.007093, 4.787312, 1.567917], [2.876841, 7.112457, 1.567917]]}}, {"material": "β-Al₀.₇₅Ga₁.₂₅O₃", "is_an_ordered_model_of_an_alloy": true, "strains_along_the_cell_vectors_in_the_plane_percent": [1.24, 1.39], "principal_strains_in_the_plane_percent": [1.22, 1.45], "strain_along_the_growth_percent": -1.25, "mean_bonds_A": {"Al–O": 1.943, "Ga–O": 1.996, "Ga–O in tetrahedra": 1.851}, "electronic_permittivity_r2scan": 3.47, "share_of_exact_exchange": 0.288, "orbitals_of_the_edges_r2scan": {"valence": {"O 2p": 0.985, "Ga 4p": 0.005}, "conduction": {"O 2s": 0.302, "O 2p": 0.054, "Al 3s": 0.13, "Ga 4s": 0.495, "Ga 4p": 0.018}}, "gap_eV": {"r²SCAN": 3.505, "HSE06": 4.651, "dielectric-dependent hybrid": 5.781, "that hybrid with spin–orbit coupling": 5.781}, "structure_before_relaxing_A": {"symbols": ["O", "O", "O", "O", "O", "O", "O", "O", "O", "O", "O", "O", "Al", "Al", "Al", "Ga", "Ga", "Ga", "Ga", "Ga"], "cell": [[5.809, 0.0, 0.0], [-2.925066, 11.899769, 0.0], [0.0, 0.0, 2.967325]], "positions": [[0.156354, 1.963462, 0.0], [2.764431, 2.05866, 0.0], [0.04208, 5.902285, 0.0], [2.841854, 5.997484, 0.0], [0.119503, 9.841109, 0.0], [2.72758, 9.936307, 0.0], [4.304387, 0.047599, 1.483662], [1.582036, 3.891225, 1.483662], [4.190113, 3.986423, 1.483662], [-1.306179, 7.913346, 1.483662], [1.301898, 8.008545, 1.483662], [-1.420453, 11.85217, 1.483662], [2.990452, 4.045922, 0.0], [-0.106518, 7.853848, 0.0], [1.356015, 1.903963, 1.483662], [1.527919, 9.995806, 1.483662], [4.354899, 1.070979, 0.0], [-1.470965, 10.82879, 0.0], [-0.008432, 4.878905, 1.483662], [2.892366, 7.020864, 1.483662]]}, "structure_after_relaxing_A": {"symbols": ["O", "O", "O", "O", "O", "O", "O", "O", "O", "O", "O", "O", "Al", "Al", "Al", "Ga", "Ga", "Ga", "Ga", "Ga"], "cell": [[5.809, 0.0, 0.0], [-2.925066, 11.899769, 0.0], [0.0, 0.0, 2.95376]], "positions": [[0.21836, 1.962715, 0.0], [2.754704, 2.111545, -0.0], [0.033759, 5.935364, -0.0], [2.833933, 5.91884, 0.0], [0.085036, 9.783703, 0.0], [2.744145, 9.946777, -0.0], [4.305986, 0.058262, 1.47688], [1.589529, 3.864084, 1.47688], [4.138182, 4.002829, 1.47688], [-1.268801, 7.844284, 1.47688], [1.271935, 7.977441, 1.47688], [-1.406892, 11.941722, 1.47688], [2.953981, 4.054633, -0.0], [-0.094406, 7.811038, 0.0], [1.396392, 1.922382, 1.47688], [1.501408, 10.006443, 1.47688], [4.375224, 1.144055, -0.0], [-1.46109, 10.853336, -0.0], [-0.026263, 4.848927, 1.47688], [2.89422, 7.009311, 1.47688]]}}], "superlattice": {"thicknesses_A": {"β-Al₀.₅In₀.₅GaO₃": 11.0, "β-Al₀.₇₅Ga₁.₂₅O₃": 10.3}, "atoms_held": [2, 5, 9, 12, 16, 19, 22, 25, 29, 32, 36, 39, 44, 47, 50, 53, 58, 61, 64, 67, 71, 74, 78, 81, 85, 88, 93, 96, 100, 103, 107, 110, 113, 116, 121, 124, 127, 130, 135, 138], "structure_before_relaxing_A": {"symbols": ["O", "O", "O", "O", "O", "O", "O", "O", "O", "O", "O", "O", "O", "O", "O", "O", "O", "O", "O", "O", "O", "O", "O", "O", "O", "O", "O", "O", "O", "O", "O", "O", "O", "O", "O", "O", "O", "O", "O", "O", "O", "O", "In", "In", "In", "In", "In", "In", "In", "Al", "Al", "Al", "Al", "Al", "Al", "Al", "Ga", "Ga", "Ga", "Ga", "Ga", "Ga", "Ga", "Ga", "Ga", "Ga", "Ga", "Ga", "Ga", "Ga", "O", "O", "O", "O", "O", "O", "O", "O", "O", "O", "O", "O", "O", "O", "O", "O", "O", "O", "O", "O", "O", "O", "O", "O", "O", "O", "O", "O", "O", "O", "O", "O", "O", "O", "O", "O", "O", "O", "O", "O", "O", "O", "Al", "Al", "Al", "Al", "Al", "Al", "Al", "Al", "Al", "Al", "Al", "Ga", "Ga", "Ga", "Ga", "Ga", "Ga", "Ga", "Ga", "Ga", "Ga", "Ga", "Ga", "Ga", "Ga", "Ga", "Ga", "Ga"], "cell": [[5.809, 0.0, 0.0], [-2.925066, 11.899769, 0.0], [0.0, 0.0, 21.313583]], "positions": [[0.190585, 1.823605, 0.0], [0.190585, 1.823605, 3.135835], [0.190585, 1.823605, 6.27167], [0.190585, 1.823605, 9.407505], [2.680949, 1.862334, 3.135835], [2.680949, 1.862334, 6.27167], [2.680949, 1.862334, 9.407505], [0.062675, 5.76862, 0.0], [0.062675, 5.76862, 3.135835], [0.062675, 5.76862, 6.27167], [0.062675, 5.76862, 9.407505], [2.821259, 6.131149, 3.135835], [2.821259, 6.131149, 6.27167], [2.821259, 6.131149, 9.407505], [0.202985, 10.037435, 0.0], [0.202985, 10.037435, 3.135835], [0.202985, 10.037435, 6.27167], [0.202985, 10.037435, 9.407505], [2.693349, 10.076164, 3.135835], [2.693349, 10.076164, 6.27167], [2.693349, 10.076164, 9.407505], [4.340293, 0.046621, 1.567917], [4.340293, 0.046621, 4.703752], [4.340293, 0.046621, 7.839587], [1.477548, 3.692052, 1.567917], [1.477548, 3.692052, 4.703752], [1.477548, 3.692052, 7.839587], [1.477548, 3.692052, 10.975422], [4.28986, 3.853941, 1.567917], [4.28986, 3.853941, 4.703752], [4.28986, 3.853941, 7.839587], [-1.405926, 8.045828, 1.567917], [-1.405926, 8.045828, 4.703752], [-1.405926, 8.045828, 7.839587], [-1.405926, 8.045828, 10.975422], [1.406386, 8.207717, 1.567917], [1.406386, 8.207717, 4.703752], [1.406386, 8.207717, 7.839587], [-1.456359, 11.853148, 1.567917], [-1.456359, 11.853148, 4.703752], [-1.456359, 11.853148, 7.839587], [-1.456359, 11.853148, 10.975422], [2.943227, 3.998786, 0.0], [2.943227, 3.998786, 3.135835], [2.943227, 3.998786, 6.27167], [2.943227, 3.998786, 9.407505], [-0.059293, 7.900984, 3.135835], [-0.059293, 7.900984, 6.27167], [-0.059293, 7.900984, 9.407505], [1.302342, 1.763107, 1.567917], [1.302342, 1.763107, 4.703752], [1.302342, 1.763107, 7.839587], [1.581592, 10.136662, 1.567917], [1.581592, 10.136662, 4.703752], [1.581592, 10.136662, 7.839587], [1.581592, 10.136662, 10.975422], [4.345082, 1.014422, 0.0], [4.345082, 1.014422, 3.135835], [4.345082, 1.014422, 6.27167], [4.345082, 1.014422, 9.407505], [-1.461148, 10.885347, 3.135835], [-1.461148, 10.885347, 6.27167], [-1.461148, 10.885347, 9.407505], [0.007093, 4.787312, 1.567917], [0.007093, 4.787312, 4.703752], [0.007093, 4.787312, 7.839587], [2.876841, 7.112457, 1.567917], [2.876841, 7.112457, 4.703752], [2.876841, 7.112457, 7.839587], [2.876841, 7.112457, 10.975422], [0.21836, 1.962715, 12.452302], [0.21836, 1.962715, 15.406062], [0.21836, 1.962715, 18.359822], [2.754704, 2.111545, 12.452302], [2.754704, 2.111545, 15.406062], [2.754704, 2.111545, 18.359822], [2.754704, 2.111545, 0.0], [0.033759, 5.935364, 12.452302], [0.033759, 5.935364, 15.406062], [0.033759, 5.935364, 18.359822], [2.833933, 5.91884, 12.452302], [2.833933, 5.91884, 15.406062], [2.833933, 5.91884, 18.359822], [2.833933, 5.91884, 0.0], [0.085036, 9.783703, 12.452302], [0.085036, 9.783703, 15.406062], [0.085036, 9.783703, 18.359822], [2.744145, 9.946777, 12.452302], [2.744145, 9.946777, 15.406062], [2.744145, 9.946777, 18.359822], [2.744145, 9.946777, 0.0], [4.305986, 0.058262, 10.975422], [4.305986, 0.058262, 13.929182], [4.305986, 0.058262, 16.882942], [4.305986, 0.058262, 19.836702], [1.589529, 3.864084, 13.929182], [1.589529, 3.864084, 16.882942], [1.589529, 3.864084, 19.836702], [4.138182, 4.002829, 10.975422], [4.138182, 4.002829, 13.929182], [4.138182, 4.002829, 16.882942], [4.138182, 4.002829, 19.836702], [-1.268801, 7.844284, 13.929182], [-1.268801, 7.844284, 16.882942], [-1.268801, 7.844284, 19.836702], [1.271935, 7.977441, 10.975422], [1.271935, 7.977441, 13.929182], [1.271935, 7.977441, 16.882942], [1.271935, 7.977441, 19.836702], [1.518174, 0.041953, 13.929182], [1.518174, 0.041953, 16.882942], [1.518174, 0.041953, 19.836702], [2.953981, 4.054633, 12.452302], [2.953981, 4.054633, 15.406062], [2.953981, 4.054633, 18.359822], [-0.094406, 7.811038, 12.452302], [-0.094406, 7.811038, 15.406062], [-0.094406, 7.811038, 18.359822], [-0.094406, 7.811038, 0.0], [1.396392, 1.922382, 10.975422], [1.396392, 1.922382, 13.929182], [1.396392, 1.922382, 16.882942], [1.396392, 1.922382, 19.836702], [1.501408, 10.006443, 13.929182], [1.501408, 10.006443, 16.882942], [1.501408, 10.006443, 19.836702], [4.375224, 1.144055, 12.452302], [4.375224, 1.144055, 15.406062], [4.375224, 1.144055, 18.359822], [-1.46109, 10.853336, 12.452302], [-1.46109, 10.853336, 15.406062], [-1.46109, 10.853336, 18.359822], [-1.46109, 10.853336, 0.0], [-0.026263, 4.848927, 10.975422], [-0.026263, 4.848927, 13.929182], [-0.026263, 4.848927, 16.882942], [-0.026263, 4.848927, 19.836702], [2.89422, 7.009311, 13.929182], [2.89422, 7.009311, 16.882942], [2.89422, 7.009311, 19.836702]]}, "structure_after_relaxing_A": {"symbols": ["O", "O", "O", "O", "O", "O", "O", "O", "O", "O", "O", "O", "O", "O", "O", "O", "O", "O", "O", "O", "O", "O", "O", "O", "O", "O", "O", "O", "O", "O", "O", "O", "O", "O", "O", "O", "O", "O", "O", "O", "O", "O", "In", "In", "In", "In", "In", "In", "In", "Al", "Al", "Al", "Al", "Al", "Al", "Al", "Ga", "Ga", "Ga", "Ga", "Ga", "Ga", "Ga", "Ga", "Ga", "Ga", "Ga", "Ga", "Ga", "Ga", "O", "O", "O", "O", "O", "O", "O", "O", "O", "O", "O", "O", "O", "O", "O", "O", "O", "O", "O", "O", "O", "O", "O", "O", "O", "O", "O", "O", "O", "O", "O", "O", "O", "O", "O", "O", "O", "O", "O", "O", "O", "O", "Al", "Al", "Al", "Al", "Al", "Al", "Al", "Al", "Al", "Al", "Al", "Ga", "Ga", "Ga", "Ga", "Ga", "Ga", "Ga", "Ga", "Ga", "Ga", "Ga", "Ga", "Ga", "Ga", "Ga", "Ga", "Ga"], "cell": [[5.809, 0.0, 0.0], [-2.925066, 11.899769, 0.0], [0.0, 0.0, 21.313583]], "positions": [[0.187914, 1.885174, 0.067108], [0.186789, 1.82413, 3.151877], [0.190585, 1.823605, 6.27167], [0.186946, 1.876357, 9.391696], [2.68257, 1.889809, 3.135849], [2.680949, 1.862334, 6.27167], [2.694494, 1.908518, 9.412352], [0.053036, 5.956623, 0.0588], [0.101981, 5.787758, 3.168619], [0.062675, 5.76862, 6.27167], [0.035258, 5.725791, 9.390954], [2.879386, 6.186711, 3.113925], [2.821259, 6.131149, 6.27167], [2.834692, 6.167875, 9.38849], [0.114822, 9.844046, 0.078622], [0.191066, 10.020071, 3.133461], [0.202985, 10.037435, 6.27167], [0.182316, 9.996354, 9.414555], [2.694382, 10.02776, 3.140805], [2.693349, 10.076164, 6.27167], [2.689246, 10.034559, 9.384734], [4.313647, 0.012212, 1.601357], [4.340293, 0.046621, 4.703752], [4.335724, 0.035682, 7.837921], [1.488206, 3.744349, 1.576711], [1.477548, 3.692052, 4.703752], [1.499153, 3.700453, 7.850739], [1.540623, 3.785954, 11.062436], [4.339092, 3.893089, 1.57488], [4.28986, 3.853941, 4.703752], [4.282493, 3.838554, 7.854559], [-1.283789, 7.967892, 1.380588], [-1.405926, 8.045828, 4.703752], [-1.400399, 8.059453, 7.855368], [-1.335201, 7.918758, 11.146627], [1.333921, 8.150419, 1.468146], [1.406386, 8.207717, 4.703752], [1.38226, 8.201207, 7.853819], [-1.452287, 11.876062, 1.598109], [-1.456359, 11.853148, 4.703752], [-1.455498, 11.867315, 7.836897], [-1.432251, 11.901663, 10.917566], [2.997804, 4.045232, -0.004015], [2.955494, 4.047448, 3.123777], [2.943227, 3.998786, 6.27167], [2.977519, 4.05385, 9.461176], [-0.085043, 7.887199, 3.093325], [-0.059293, 7.900984, 6.27167], [-0.096635, 7.844209, 9.463036], [1.316651, 1.809565, 1.610162], [1.302342, 1.763107, 4.703752], [1.313984, 1.789035, 7.829407], [1.524247, 10.079125, 1.615583], [1.581592, 10.136662, 4.703752], [1.567701, 10.114165, 7.824166], [1.51952, 10.07228, 10.898779], [4.356869, 1.044597, 0.086035], [4.337003, 1.027901, 3.146062], [4.345082, 1.014422, 6.27167], [4.351643, 1.029672, 9.383166], [-1.476029, 10.883343, 3.144334], [-1.461148, 10.885347, 6.27167], [-1.474477, 10.878939, 9.384778], [0.035917, 4.881433, 1.561352], [0.007093, 4.787312, 4.703752], [0.008652, 4.765238, 7.825151], [2.903277, 7.184775, 1.543528], [2.876841, 7.112457, 4.703752], [2.872209, 7.135284, 7.82685], [2.874846, 7.0689, 11.005383], [0.217527, 1.898208, 12.426561], [0.21836, 1.962715, 15.406062], [0.2225, 1.904913, 18.363877], [2.751751, 2.07232, 12.459109], [2.754704, 2.111545, 15.406062], [2.750385, 2.093719, 18.363387], [2.693392, 1.915474, 0.058208], [0.058414, 5.971906, 12.433508], [0.033759, 5.935364, 15.406062], [0.065838, 5.981584, 18.340759], [2.814909, 5.901404, 12.430663], [2.833933, 5.91884, 15.406062], [2.838933, 5.941255, 18.390282], [2.824932, 6.118779, 0.069359], [0.106155, 9.826088, 12.412668], [0.085036, 9.783703, 15.406062], [0.089247, 9.794269, 18.359105], [2.697793, 10.012945, 12.365863], [2.744145, 9.946777, 15.406062], [2.737852, 9.93721, 18.386167], [2.69627, 10.014639, 0.134033], [4.312491, 0.023426, 10.927575], [4.302912, 0.064102, 13.925195], [4.305986, 0.058262, 16.882942], [4.298185, 0.050789, 19.858454], [1.582052, 3.85604, 13.928419], [1.589529, 3.864084, 16.882942], [1.531472, 3.820666, 19.735724], [4.213958, 3.946679, 11.150075], [4.140935, 4.016509, 13.95632], [4.138182, 4.002829, 16.882942], [4.256993, 3.985291, 19.651334], [-1.272988, 7.849375, 13.95332], [-1.268801, 7.844284, 16.882942], [-1.235529, 7.886608, 19.827434], [1.337386, 8.107812, 11.065584], [1.279299, 7.988601, 13.932845], [1.271935, 7.977441, 16.882942], [1.277966, 8.023965, 19.8564], [1.509886, 0.016897, 13.912837], [1.518174, 0.041953, 16.882942], [1.487655, -0.012394, 19.87422], [2.943696, 4.011012, 12.511131], [2.953981, 4.054633, 15.406062], [2.951711, 4.044215, 18.31455], [-0.075282, 7.869742, 12.510044], [-0.094406, 7.811038, 15.406062], [-0.082663, 7.849291, 18.339728], [-0.061066, 7.89492, -0.019358], [1.352421, 1.841018, 10.915451], [1.38821, 1.888398, 13.911972], [1.396392, 1.922382, 16.882942], [1.350235, 1.850776, 19.866343], [1.513168, 10.03453, 13.901329], [1.501408, 10.006443, 16.882942], [1.51459, 10.038809, 19.893776], [4.365132, 1.107845, 12.41225], [4.375224, 1.144055, 15.406062], [4.36462, 1.132809, 18.373721], [-1.470735, 10.842324, 12.414137], [-1.46109, 10.853336, 15.406062], [-1.465964, 10.848744, 18.365868], [-1.469807, 10.841999, 0.080346], [-0.004296, 4.817705, 11.002354], [-0.025206, 4.866168, 13.916075], [-0.026263, 4.848927, 16.882942], [0.015701, 4.917646, 19.823014], [2.896202, 6.998059, 13.919433], [2.89422, 7.009311, 16.882942], [2.915794, 7.093992, 19.832875]]}}, "run_times": ["r²SCAN relaxation of a strained layer in the DFT code, 2 runs (20 atoms): 29 to 41 s each on 16 vCPUs (AMD EPYC).", "r²SCAN bands and permittivity of a strained layer in the DFT code, 2 runs (20 atoms): 255 to 294 s each on 16 vCPUs (AMD EPYC).", "r²SCAN, HSE06, dielectric-dependent hybrid and spin–orbit levels of a strained layer in the DFT code, 2 runs (20 atoms): 62 to 111 s each on 16 vCPUs (AMD EPYC, Intel Xeon).", "r²SCAN relaxation of the superlattice (140 atoms): 124 s on 16 vCPUs (AMD EPYC)."]}